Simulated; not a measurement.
{"formula": "Ni2Rh3", "space_group": "C2/m", "property": "orbital make-up of the electronic states", "method": {"name": "r²SCAN, with Löwdin's projections of the states", "program": "our DFT code", "known_error": "In our tests on 61 crystals, our DFT code and VASP agreed within 0.05 eV on a centre and 1 point on a share nine times in ten, but another choice of orbitals often changes a share by 10 to 60% of itself, and typically moves a centre by 0.1 eV, or by 0.3 for an early metal's d and 0.7 for a metal's p."}, "notes": ["Our DFT code projects the states on free atoms' orbitals, made orthogonal by Löwdin's method, and our own script averages over energy, so counts and shares are approximate.", "A shell's centre is the mean energy of the middle 80% of its filled states, over all its element's atoms, and its marks are the means around their 10% and 90% points. Its count includes its share of the bonds, so a formally empty shell has one too.", "Energies are from the Fermi level, and states are counted down to −12 eV. A shell may have gaps between its marks, so its centre is a mean and needn't be a level. Weight in a distant band can pull a mark far out, and the centre too.", "Densities of states are of both spins, and are converged to about 5%, except beside narrow peaks and in dips. Those at the Fermi level are averaged over about 0.1 eV, so beside a steep edge they take in its tail.", "The rest of the states lies in shells that aren't named, such as most elements' outer s, or in no orbital, as between the atoms. Most metals' empty p shells aren't projected on, so their neighbours' counts and shares take in part of that weight.", "The remaining notes are on the crystal's structure and ground state.", "r²SCAN can give a metal moments that are too large, or that the real one lacks, and can choose the wrong order."], "structure": {"cell": {"a": 8.262, "b": 3.682, "c": 5.863, "beta": 134.69}, "sites": [["Ni", "4i", 0.3955, 0, 0.1952], ["Rh", "2a", 0, 0, 0], ["Rh", "4i", 0.1964, 0, 0.599]], "relaxed_in": "r²SCAN", "starting_structure": "a calculated one from the Alexandria database"}, "values": {"filled_shells": {"Ni 3d": {"electrons_per_atom": 8.7, "centre_eV": -2.19, "lower_mark_eV": -4.3, "upper_mark_eV": -0.7}, "Rh 4d": {"electrons_per_atom": 8.2, "centre_eV": -3.08, "lower_mark_eV": -5.3, "upper_mark_eV": -0.6}}, "states_at_the_fermi_level_per_eV_per_atom": 1.27, "mean_states_per_eV_per_atom_in_ranges_from_the_fermi_level": {"−1.5 to 0 eV": 1.59, "−0.3 to 0 eV": 1.3, "0 to 0.3 eV": 1.31, "0 to 1.5 eV": 0.86}, "shares_at_the_fermi_level_percent": {"Rh 4d": 61, "Ni 3d": 34, "the rest": 4}, "states_at_the_fermi_level_per_eV_per_atom_of_its_element": {"Ni 3d": 1.09, "Rh 4d": 1.3}}, "ground_state": {"method": "r²SCAN", "program": "our DFT code", "energy_above_hull_meV_per_atom": 33, "magnetic_order": "ferromagnetic"}, "notes_on_the_results": {"notes": ["Within 1.5 eV of the Fermi level the density of states, per eV and atom and averaged over about 0.1 eV, is highest (1.91) at −1.00 eV. Within 1.5 eV of the Fermi level it is lowest (0.28) at +1.45 eV."]}, "run_times": {"this_property": ["Our DFT code, r²SCAN single point with density of states (5 atoms, 11×11×11 k-mesh, 21×21×21 k-mesh for the density of states, spin-polarised): 2.1 min on 16 vCPUs (Intel Xeon)."]}}